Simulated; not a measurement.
{"formula": "AgAsTeO6", "space_group": "P-31c", "property": "point defect", "of": {"defect": "Sr on Ag's site"}, "method": {"name": "r²SCAN supercell at one k-point, searched from several starting structures in PBEsol, corrected for its size, and set against HSE06's band edges", "program": "VASP 6.6.1, with our DFT code for the band edges and the permittivity, and pydefect 0.10.1 for the correction"}, "notes": ["Charges from +1 to −1 were calculated, in a supercell of 72 atoms whose images lie 10.0 Å apart. There, at one mean-value k-point, away from Γ, VASP relaxed nine defect structures with PBEsol, and then, with r²SCAN, the best at each charge that the defect held. A relaxation stops, often at its first step in the second functional, once it is predicted to gain under 4 meV more in the first or 8 meV in the second, and that gain is counted. One that runs out of steps may have up to 50 meV left. The size correction (after Kumagai and Oba) uses a static permittivity of 6.1 to 10.9 by axis.", "Only the nearest neighbours are listed, so longer bonds may be left out.", "The remaining notes are on the crystal's structure and ground state.", "r²SCAN puts Cu's and Ag's filled d levels too high, so such a compound's gap is typically 0.8 to 1.5 eV too narrow, and can close."], "caution": "Some of these results are doubtful; see the notes after them.", "structure": {"cell": {"a": 5.023, "c": 10.606}, "sites": [["Ag", "2b", 0, 0, 0], ["As", "2c", "1/3", "2/3", 0.25], ["Te", "2d", "2/3", "1/3", 0.25], ["O", "12i", 0.0135, 0.3848, 0.1504]], "relaxed_in": "r²SCAN", "starting_structure": "a calculated one from the Alexandria database"}, "values": {"host_band_gap_eV": 2.11, "stable_charges": [1, 0], "further_charges_may_be_stable": true, "transition_levels": [{"charges": "+1/0", "above_valence_band_eV": 2.05, "below_conduction_band_eV": 0.06, "kind": "shallow donor"}], "formation_energy_with_fermi_level_at_valence_band_top_eV": {"+1": -0.82, "0": 1.23}, "formation_energy_with_fermi_level_in_mid_gap_eV": 0.24, "growth_for_these_energies": {"chemical_potentials_from_elements_at_0_K_eV": {"Sr": -7.73, "Ag": -0.13}, "in_equilibrium_with": ["solid TeO₂ from the Materials Project", "solid Ag₃AsO₄ from the Materials Project", "solid SrAs₂O₆ from the Materials Project", "solid As₂Te₃O₁₁ from the Materials Project"]}}, "ground_state": {"method": "r²SCAN", "program": "our DFT code", "energy_above_hull_meV_per_atom": 0, "magnetic_order": "none"}, "notes_on_the_results": {"notes": ["Aligned by the mean electrostatic potential, HSE06's valence-band top lies 0.94 eV below r²SCAN's, and its conduction-band bottom 0.41 eV above r²SCAN's, whose gap is 0.76 eV with the supercell's settings. These values leave out spin–orbit coupling, which narrows the ground state's gap by 0.05 eV. Unless it is said below, a deep level stays put while those edges move, so its depth changes by that edge's shift.", "The level (+1/0) is shallow: no deeper state of its electron was found by a search that began in PBEsol, and a hydrogen-like model with a calculated band mass of 0.35 free-electron masses binds it by roughly 0.059 eV.", "At a charge of +1, it has 6 O at 2.50 Å, where Ag had 6 O at 2.48 Å.", "By these energies the crystal can't form from O₂ at 1000 K and 1 bar (−1.10 eV for O), so the growth that needs the least of that gas is taken, whether or not it is the best.", "At a charge of −1 the extra electrons spread widely from each of the search's usual starting structures that settled in PBEsol, whose conduction band lies too low. So three distorted starting structures were relaxed again at a k-point where that band lies 0.91 eV higher. None gave a settled structure with those electrons localised in the gap. A DX centre isn't ruled out.", "With the Fermi level less than 0.82 eV above the valence-band top its energy is below zero, so it would form until it had pushed the Fermi level back."], "on_the_method": {"known_error": "Twenty donors' levels were 0.15 eV from measured ones on average, but the seven deeper than 0.1 eV were 0.4 off and the worst 1.4; formation energies were 0.5 eV off for Schottky and Frenkel pairs, nearly all in halides, and a like calculation of neutral oxygen vacancies was 0.8 eV off."}}, "run_times": {"this_property": ["Our DFT code, r²SCAN single point (18 atoms, 48 k-points): 11 s on 4 vCPUs (Intel Xeon).", "Our DFT code, HSE06 single point with band energies (18 atoms, 75 k-points, bands at 3 k-points): 97 s on 16 vCPUs (Intel Xeon).", "Our DFT code, r²SCAN single point with band energies (18 atoms, 108 k-points, bands at 4 k-points): 17 s on 4 vCPUs (Intel Xeon).", "Our DFT code, r²SCAN DFPT Γ-point phonons, permittivity and Born charges with their ground state (18 atoms, 108 k-points, further k-points of its own for the field's response): 1.8 min on 16 vCPUs (Intel Xeon).", "pydefect, finite-size charge corrections, 9 runs: 2 to 3 s each on 4 vCPUs (AMD EPYC), summing to 19 s.", "Its runs, timed or not, include those on the perfect crystal, and any on an element, but not those behind its hull of competing phases."]}}